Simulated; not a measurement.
{"formula": "Co2IrO6", "space_group": "P4_2/mnm", "property": "surface energy and band edges", "of": {"face": "(1 0 1)", "terminations": ["O, with Co at 0.13 Å, O at 0.23 Å and O at 1.33 Å beneath it as cut", "O, with Co at 0.13 Å, O at 0.23 Å and O at 1.33 Å beneath it as cut"]}, "method": {"name": "r²SCAN+U (U = 2.3 eV on Co) on a slab, with HSE06 for the band edges that are marked so", "program": "dft", "known_error": "Magnets with a gap are untested, and on ten faces of other crystals ionisation energies were on average 0.8 eV too low in r²SCAN and 0.4 eV off in HSE06, and up to 1.7 and 1.1 too low. No slab in those tests had a U."}, "notes": ["The slab was started in the crystal's magnetic order, and no other was tried at the face.", "The band edges given are the crystal's own.", "The surface stress is rough: in our test on one face of a metal, it went from 0.8 to 1.9 N/m with the mesh and the thickness.", "The cut breaks 18.7 Co–O (1.87 to 1.89 Å) bonds per nm², for the two new faces together.", "The slab's two sides end in the same planes, but their atoms may lie differently, so its energy and stress are their means, and any pair of numbers has one for each.", "With a U, the d or f electrons at a face may have several states, and no other was sought.", "The slab is bare and stoichiometric. A learned potential (PET-OMat) chose its cut and starting positions, from which r²SCAN+U relaxed it, with its middle held. A reconstruction may have been missed.", "The remaining notes are on the crystal's structure and ground state.", "With spin–orbit coupling a gap in r²SCAN+U is usually too narrow, so it needn't be nearer the real one than the gap without.", "r²SCAN+U can choose the wrong magnetic order, or give one to a crystal that really has none."], "caution": "Some of these results are doubtful; see the notes after them.", "values": {"mean_surface_energy_J_per_m2": 1.71, "ionisation_energy_eV": [5.78, 6.03], "electron_affinity_eV": [5.66, 5.91], "ionisation_energy_hse06_eV": [6.56, 6.75], "electron_affinity_hse06_eV": [5.45, 5.64], "work_function_eV": [5.72, 5.98], "mean_tensile_surface_stress_averaged_over_directions_N_per_m": -1.1, "outer_atoms_move_out_from_slab_middle_A": [{"O": 0.01}, {"O": 0.02}]}, "structure": {"cell": {"a": 4.359, "c": 8.816}, "sites": [["Co", "4e", 0, 0, 0.3341], ["Ir", "2a", 0, 0, 0], ["O", "4f", 0.3063, 0.3063, 0], ["O", "8j", 0.3038, 0.3038, 0.3296]], "relaxed_in": "r²SCAN+U (U = 2.3 eV on Co)", "starting_structure": "a calculated one from the Alexandria database", "slab": {"atoms": 180, "thickness_A": 19.5, "surface_cell": {"a": 8.72, "b": 9.83, "gamma": 90.0}}}, "ground_state": {"method": "r²SCAN+U", "program": "dft", "energy_above_hull_meV_per_atom": 7, "magnetic_order": "antiferromagnetic"}, "notes_on_the_results": {"notes": ["The slab has next to no gap. That may be because its faces have states of their own or charge passes between them, but also because its d or f electrons have filled other orbitals than in the crystal, so all its values are doubtful.", "The band edges in HSE06 rest on its gap for the crystal, of 1.11 eV. If this gap lies between the filled and the empty d levels of Co, HSE06 may overstate it, since in pyrite it sets such levels over 1 eV farther apart than GW does (Zhang and Jiang, 2021, Front. Chem. 9, 747972).", "HSE06 was run on a mesh that is coarse for a slab with no gap, so its band edges are less sure.", "The surface stress isn't converged with thickness: a thinner slab gives -0.6 N/m.", "The values leave out spin–orbit coupling, which takes the crystal's gap from 0.12 to 0.00 eV, and can move both band edges. If it inverts the bands, the real face may have states that cross the gap.", "The remaining notes are on the crystal's structure and ground state.", "Where a spin is spread over several atoms, as here, the gap in r²SCAN+U was mostly from a tenth to nearly all of HSE06's in our tests."]}, "run_times": {"this_property": ["The learned potential PET-OMat, first guess at the structure, which DFT may not use (36 atoms): 11 s on 4 vCPUs (AMD EPYC).", "The learned potential PET-OMat, screening and relaxations of candidate slabs, 5 runs: from 7 s (at most 96 atoms) to 9.4 min (at most 200 atoms, 8 faces) on 16 vCPUs, summing to 18 min.", "r²SCAN+U relaxation in a fixed cell, 6 runs (spin-polarised, cell with vacuum): from 3.8 min (72 atoms, 36 k-points, 6 steps) to 31 min (108 atoms, 36 k-points, 20 steps) on 16 vCPUs, summing to 73 min.", "r²SCAN+U relaxation in a fixed cell, 2 runs (216 atoms, spin-polarised, cell with vacuum): 15 min (8 k-points, 5 steps) and 18 min (18 k-points, 4 steps) on 32 vCPUs (Intel Xeon).", "r²SCAN+U single point, 11 runs (spin-polarised): from 57 s (36 atoms, 110 k-points) to 22 min (180 atoms, 12 k-points, cell with vacuum) on 16 vCPUs, summing to 80 min.", "r²SCAN+U single point (216 atoms, 36 k-points, spin-polarised, cell with vacuum): 28 min on 32 vCPUs (Intel Xeon).", "r²SCAN+U single point with band energies (216 atoms, 36 k-points, bands at 14 k-points, spin-polarised, cell with vacuum): 43 min on 32 vCPUs (Intel Xeon).", "r²SCAN+U single point with band energies (36 atoms, 32 k-points, bands at 1 k-point, spin-polarised): 21 s on 4 vCPUs (AMD EPYC).", "r²SCAN+U single point with band energies, 2 runs (spin-polarised): 28 s (36 atoms, 75 k-points, bands at 1 k-point) and 34 min (180 atoms, 12 k-points, bands at 14 k-points, cell with vacuum) on 16 vCPUs (Intel Xeon).", "HSE06 single point with band energies (36 atoms, 32 k-points, bands at 2 k-points, spin-polarised): 65 s on 32 vCPUs (AMD EPYC).", "HSE06 single point, with its SCF unconverged (72 atoms, 16 k-points, spin-polarised, cell with vacuum): 41 min on 16 vCPUs (Intel Xeon).", "HSE06 single point, unfinished (72 atoms, 16 k-points, spin-polarised, cell with vacuum): 20 h on 16 vCPUs (Intel Xeon).", "HSE06 single point (108 atoms, 4 k-points, spin-polarised, cell with vacuum): 16 min on 16 vCPUs (Intel Xeon).", "Together these used 446 vCPU-hours.", "These runs were for 3 cuts of its faces together."]}}